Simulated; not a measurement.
{"formula": "Y2Mo3O12", "space_group": "P-42_1m", "property": "infrared spectrum", "method": {"name": "r²SCAN, from the harmonic vibrations at Γ and the Born charges", "program": "dft", "known_error": "In our tests of r²SCAN on 200 measured infrared and Raman lines of 41 crystals, half of the frequencies were within 1.6% and nine in ten within 7%, soft ones worst, but no intensity was compared with a measurement."}, "notes": ["By symmetry, the optical modes are 14A1 + 11B1, seen in Raman spectra alone; 14B2 + 25E, seen in both Raman and infrared spectra; and 10A2, seen in neither.", "Only a few kinds of bond are examined in naming a mode's motion, so it may also stretch others.", "The lines are at their harmonic, transverse frequencies. Stability away from Γ wasn't calculated. Intensities are areas, averaged over directions and for a mole of the formula as it's written. A relative one has the largest as 100, and is null where symmetry forbids the line. Brackets give the direction of the field that is absorbed. Only the main shares of the kinetic energy are given.", "The remaining notes are on the crystal's structure and ground state.", "A real form can lie above another if it is made at high pressure or temperature. DFT can also misrank two forms, as r²SCAN puts rutile above anatase, and hcp Co above bcc.", "In a wide-gap oxide of Ti, V, Nb, Ta, Mo or W, the gap in r²SCAN is typically 0 to 15% below the measured edge of absorption, by our tests."], "caution": "The crystal's structure or ground state is in some doubt; see the notes after the results.", "structure": {"cell": {"a": 7.366, "c": 10.569}, "sites": [["Y", "4e", 0.1865, 0.6865, 0.2615], ["Mo", "2a", 0, 0, 0], ["Mo", "4e", 0.2069, 0.7069, 0.6444], ["O", "4e", 0.1946, 0.6946, 0.4789], ["O", "4e", 0.3734, 0.8734, 0.6904], ["O", "8f", 0.0045, 0.225, 0.704], ["O", "8f", 0.0407, 0.8095, 0.0967]], "relaxed_in": "r²SCAN", "starting_structure": "a calculated one from the Materials Project"}, "values": {"infrared_active_lines": 39, "strongest_line_cm-1": 859, "its_intensity_km_per_mol": 3692, "total_intensity_km_per_mol": 14389, "highest_polar_longitudinal_frequency_cm-1": 1006, "lines": [{"frequency_cm-1": 38, "symmetry": "A2", "relative_intensity": null, "raman_active": false, "kinetic_energy": "O 93%", "motion": "turns MoO₄ groups"}, {"frequency_cm-1": 38, "symmetry": "E (⊥ c)", "relative_intensity": 0, "raman_active": true, "kinetic_energy": "O 76%", "motion": "turns MoO₄ groups"}, {"frequency_cm-1": 62, "symmetry": "E (⊥ c)", "relative_intensity": 0, "raman_active": true, "kinetic_energy": "Mo 37%, Y 32%, O 31%", "motion": "shifts MoO₄ groups"}, {"frequency_cm-1": 71, "symmetry": "B1", "relative_intensity": null, "raman_active": true, "kinetic_energy": "Mo 39%, Y 33%, O 28%", "motion": "shifts MoO₄ groups"}, {"frequency_cm-1": 85, "symmetry": "A2", "relative_intensity": null, "raman_active": false, "kinetic_energy": "O 76%, Y 24%", "motion": "turns MoO₄ groups"}, {"frequency_cm-1": 87, "symmetry": "B1", "relative_intensity": null, "raman_active": true, "kinetic_energy": "O 69%, Mo 25%"}, {"frequency_cm-1": 92, "symmetry": "E (⊥ c)", "relative_intensity": 0, "raman_active": true, "kinetic_energy": "Mo 51%, O 48%", "motion": "shifts MoO₄ groups"}, {"frequency_cm-1": 98, "symmetry": "B2 (∥ c)", "relative_intensity": 0, "raman_active": true, "kinetic_energy": "O 74%, Mo 24%", "motion": "turns MoO₄ groups"}, {"frequency_cm-1": 103, "symmetry": "E (⊥ c)", "relative_intensity": 0, "raman_active": true, "kinetic_energy": "Mo 46%, O 40%", "motion": "shifts MoO₄ groups"}, {"frequency_cm-1": 103, "symmetry": "A2", "relative_intensity": null, "raman_active": false, "kinetic_energy": "O 50%, Mo 46%", "motion": "shifts MoO₄ groups"}, {"frequency_cm-1": 116, "symmetry": "A1", "relative_intensity": null, "raman_active": true, "kinetic_energy": "Mo 41%, Y 31%, O 28%", "motion": "shifts MoO₄ groups"}, {"frequency_cm-1": 119, "symmetry": "E (⊥ c)", "relative_intensity": 0, "raman_active": true, "kinetic_energy": "O 51%, Mo 42%", "motion": "shifts MoO₄ groups"}, {"frequency_cm-1": 122, "symmetry": "B1", "relative_intensity": null, "raman_active": true, "kinetic_energy": "O 68%, Mo 26%"}, {"frequency_cm-1": 144, "symmetry": "A1", "relative_intensity": null, "raman_active": true, "kinetic_energy": "Mo 63%, O 34%", "motion": "shifts MoO₄ groups"}, {"frequency_cm-1": 144, "symmetry": "B2 (∥ c)", "relative_intensity": 0, "raman_active": true, "kinetic_energy": "Y 60%, O 21%, Mo 18%"}, {"frequency_cm-1": 147, "symmetry": "E (⊥ c)", "relative_intensity": 0, "raman_active": true, "kinetic_energy": "O 75%", "motion": "turns MoO₄ groups"}, {"frequency_cm-1": 156, "symmetry": "E (⊥ c)", "relative_intensity": 0, "raman_active": true, "kinetic_energy": "O 77%, Y 15%", "motion": "turns MoO₄ groups"}, {"frequency_cm-1": 160, "symmetry": "E (⊥ c)", "relative_intensity": 12, "raman_active": true, "kinetic_energy": "O 56%, Y 28%, Mo 16%"}, {"frequency_cm-1": 165, "symmetry": "A2", "relative_intensity": null, "raman_active": false, "kinetic_energy": "O 78%", "motion": "turns MoO₄ groups"}, {"frequency_cm-1": 170, "symmetry": "B2 (∥ c)", "relative_intensity": 1, "raman_active": true, "kinetic_energy": "Mo 61%, O 32%", "motion": "shifts MoO₄ groups"}, {"frequency_cm-1": 173, "symmetry": "A1", "relative_intensity": null, "raman_active": true, "kinetic_energy": "O 63%, Y 35%", "motion": "turns MoO₄ groups"}, {"frequency_cm-1": 179, "symmetry": "E (⊥ c)", "relative_intensity": 0, "raman_active": true, "kinetic_energy": "O 61%, Y 30%"}, {"frequency_cm-1": 180, "symmetry": "B1", "relative_intensity": null, "raman_active": true, "kinetic_energy": "O 72%, Mo 19%", "motion": "turns MoO₄ groups"}, {"frequency_cm-1": 187, "symmetry": "A1", "relative_intensity": null, "raman_active": true, "kinetic_energy": "Y 58%, O 30%"}, {"frequency_cm-1": 208, "symmetry": "E (⊥ c)", "relative_intensity": 18, "raman_active": true, "kinetic_energy": "Y 50%, O 39%"}, {"frequency_cm-1": 210, "symmetry": "A1", "relative_intensity": null, "raman_active": true, "kinetic_energy": "O 55%, Y 41%"}, {"frequency_cm-1": 212, "symmetry": "B2 (∥ c)", "relative_intensity": 5, "raman_active": true, "kinetic_energy": "Y 44%, O 30%, Mo 26%"}, {"frequency_cm-1": 221, "symmetry": "B1", "relative_intensity": null, "raman_active": true, "kinetic_energy": "O 47%, Y 39%", "motion": "stretches Y–O"}, {"frequency_cm-1": 222, "symmetry": "A2", "relative_intensity": null, "raman_active": false, "kinetic_energy": "Y 53%, O 40%", "motion": "stretches Y–O"}, {"frequency_cm-1": 224, "symmetry": "E (⊥ c)", "relative_intensity": 8, "raman_active": true, "kinetic_energy": "Y 47%, O 45%"}, {"frequency_cm-1": 226, "symmetry": "B2 (∥ c)", "relative_intensity": 15, "raman_active": true, "kinetic_energy": "Y 54%, Mo 23%, O 23%"}, {"frequency_cm-1": 244, "symmetry": "E (⊥ c)", "relative_intensity": 2, "raman_active": true, "kinetic_energy": "O 77%", "motion": "turns MoO₄ groups"}, {"frequency_cm-1": 246, "symmetry": "A1", "relative_intensity": null, "raman_active": true, "kinetic_energy": "O 79%", "motion": "turns MoO₄ groups"}, {"frequency_cm-1": 277, "symmetry": "E (⊥ c)", "relative_intensity": 0, "raman_active": true, "kinetic_energy": "O 86%", "motion": "bends MoO₄ groups"}, {"frequency_cm-1": 278, "symmetry": "B1", "relative_intensity": null, "raman_active": true, "kinetic_energy": "O 84%, Mo 15%", "motion": "bends MoO₄ groups"}, {"frequency_cm-1": 295, "symmetry": "E (⊥ c)", "relative_intensity": 2, "raman_active": true, "kinetic_energy": "O 87%", "motion": "bends MoO₄ groups"}, {"frequency_cm-1": 301, "symmetry": "B1", "relative_intensity": null, "raman_active": true, "kinetic_energy": "O 84%", "motion": "bends MoO₄ groups"}, {"frequency_cm-1": 301, "symmetry": "A1", "relative_intensity": null, "raman_active": true, "kinetic_energy": "O 93%", "motion": "bends MoO₄ groups"}, {"frequency_cm-1": 309, "symmetry": "A2", "relative_intensity": null, "raman_active": false, "kinetic_energy": "O 97%", "motion": "bends MoO₄ groups"}, {"frequency_cm-1": 313, "symmetry": "E (⊥ c)", "relative_intensity": 1, "raman_active": true, "kinetic_energy": "O 78%, Mo 21%", "motion": "bends MoO₄ groups"}, {"frequency_cm-1": 317, "symmetry": "B2 (∥ c)", "relative_intensity": 5, "raman_active": true, "kinetic_energy": "O 80%, Mo 20%", "motion": "bends MoO₄ groups"}, {"frequency_cm-1": 321, "symmetry": "A1", "relative_intensity": null, "raman_active": true, "kinetic_energy": "O 89%", "motion": "bends MoO₄ groups"}, {"frequency_cm-1": 330, "symmetry": "B2 (∥ c)", "relative_intensity": 0, "raman_active": true, "kinetic_energy": "O 90%", "motion": "bends MoO₄ groups"}, {"frequency_cm-1": 331, "symmetry": "E (⊥ c)", "relative_intensity": 0, "raman_active": true, "kinetic_energy": "O 95%", "motion": "bends MoO₄ groups"}, {"frequency_cm-1": 331, "symmetry": "B1", "relative_intensity": null, "raman_active": true, "kinetic_energy": "O 96%", "motion": "bends MoO₄ groups"}, {"frequency_cm-1": 335, "symmetry": "B2 (∥ c)", "relative_intensity": 1, "raman_active": true, "kinetic_energy": "O 96%", "motion": "bends MoO₄ groups"}, {"frequency_cm-1": 341, "symmetry": "A2", "relative_intensity": null, "raman_active": false, "kinetic_energy": "O 97%", "motion": "bends MoO₄ groups"}, {"frequency_cm-1": 355, "symmetry": "E (⊥ c)", "relative_intensity": 0, "raman_active": true, "kinetic_energy": "O 82%, Mo 15%", "motion": "bends MoO₄ groups"}, {"frequency_cm-1": 362, "symmetry": "E (⊥ c)", "relative_intensity": 1, "raman_active": true, "kinetic_energy": "O 82%", "motion": "bends MoO₄ groups"}, {"frequency_cm-1": 363, "symmetry": "A1", "relative_intensity": null, "raman_active": true, "kinetic_energy": "O 87%", "motion": "bends MoO₄ groups"}, {"frequency_cm-1": 365, "symmetry": "B2 (∥ c)", "relative_intensity": 6, "raman_active": true, "kinetic_energy": "O 92%", "motion": "bends MoO₄ groups"}, {"frequency_cm-1": 371, "symmetry": "B2 (∥ c)", "relative_intensity": 0, "raman_active": true, "kinetic_energy": "O 87%", "motion": "bends MoO₄ groups"}, {"frequency_cm-1": 376, "symmetry": "B1", "relative_intensity": null, "raman_active": true, "kinetic_energy": "O 94%", "motion": "bends MoO₄ groups"}, {"frequency_cm-1": 376, "symmetry": "A1", "relative_intensity": null, "raman_active": true, "kinetic_energy": "O 83%, Y 15%", "motion": "bends MoO₄ groups"}, {"frequency_cm-1": 380, "symmetry": "A2", "relative_intensity": null, "raman_active": false, "kinetic_energy": "O 91%", "motion": "bends MoO₄ groups"}, {"frequency_cm-1": 402, "symmetry": "E (⊥ c)", "relative_intensity": 11, "raman_active": true, "kinetic_energy": "O 87%", "motion": "bends MoO₄ groups"}, {"frequency_cm-1": 748, "symmetry": "E (⊥ c)", "relative_intensity": 30, "raman_active": true, "kinetic_energy": "O 78%, Mo 22%", "motion": "stretches Mo–O antisymmetrically"}, {"frequency_cm-1": 812, "symmetry": "B1", "relative_intensity": null, "raman_active": true, "kinetic_energy": "O 79%, Mo 21%", "motion": "stretches Mo–O antisymmetrically"}, {"frequency_cm-1": 817, "symmetry": "A1", "relative_intensity": null, "raman_active": true, "kinetic_energy": "O 81%, Mo 18%", "motion": "stretches Mo–O antisymmetrically"}, {"frequency_cm-1": 826, "symmetry": "B2 (∥ c)", "relative_intensity": 15, "raman_active": true, "kinetic_energy": "O 81%, Mo 18%", "motion": "stretches Mo–O antisymmetrically"}, {"frequency_cm-1": 828, "symmetry": "E (⊥ c)", "relative_intensity": 77, "raman_active": true, "kinetic_energy": "O 79%, Mo 21%", "motion": "stretches Mo–O antisymmetrically"}, {"frequency_cm-1": 848, "symmetry": "E (⊥ c)", "relative_intensity": 40, "raman_active": true, "kinetic_energy": "O 80%, Mo 20%", "motion": "stretches Mo–O antisymmetrically"}, {"frequency_cm-1": 857, "symmetry": "E (⊥ c)", "relative_intensity": 1, "raman_active": true, "kinetic_energy": "O 80%, Mo 20%", "motion": "stretches Mo–O antisymmetrically"}, {"frequency_cm-1": 859, "symmetry": "B2 (∥ c)", "relative_intensity": 100, "raman_active": true, "kinetic_energy": "O 81%, Mo 19%", "motion": "stretches Mo–O antisymmetrically"}, {"frequency_cm-1": 862, "symmetry": "B1", "relative_intensity": null, "raman_active": true, "kinetic_energy": "O 78%, Mo 21%", "motion": "stretches Mo–O antisymmetrically"}, {"frequency_cm-1": 862, "symmetry": "A2", "relative_intensity": null, "raman_active": false, "kinetic_energy": "O 78%, Mo 22%", "motion": "stretches Mo–O antisymmetrically"}, {"frequency_cm-1": 864, "symmetry": "A1", "relative_intensity": null, "raman_active": true, "kinetic_energy": "O 80%, Mo 20%", "motion": "stretches Mo–O antisymmetrically"}, {"frequency_cm-1": 935, "symmetry": "E (⊥ c)", "relative_intensity": 22, "raman_active": true, "kinetic_energy": "O 85%, Mo 15%", "motion": "stretches Mo–O antisymmetrically"}, {"frequency_cm-1": 960, "symmetry": "B2 (∥ c)", "relative_intensity": 0, "raman_active": true, "kinetic_energy": "O 99%", "motion": "stretches Mo–O symmetrically"}, {"frequency_cm-1": 963, "symmetry": "E (⊥ c)", "relative_intensity": 13, "raman_active": true, "kinetic_energy": "O 98%", "motion": "stretches Mo–O"}, {"frequency_cm-1": 965, "symmetry": "A2", "relative_intensity": null, "raman_active": false, "kinetic_energy": "O 100%", "motion": "stretches Mo–O symmetrically"}, {"frequency_cm-1": 967, "symmetry": "A1", "relative_intensity": null, "raman_active": true, "kinetic_energy": "O 99%", "motion": "stretches Mo–O symmetrically"}, {"frequency_cm-1": 979, "symmetry": "A1", "relative_intensity": null, "raman_active": true, "kinetic_energy": "O 100%", "motion": "stretches Mo–O symmetrically"}, {"frequency_cm-1": 997, "symmetry": "B2 (∥ c)", "relative_intensity": 1, "raman_active": true, "kinetic_energy": "O 84%, Mo 16%", "motion": "stretches Mo–O antisymmetrically"}]}, "ground_state": {"method": "r²SCAN", "program": "dft", "energy_above_hull_meV_per_atom": 8, "magnetic_order": "none"}, "notes_on_the_results": {"notes": ["The Born charges, as means over directions and each element's atoms, are 4.91 for Y, 3.93 for Mo and −1.80 for O. A line's dipole needn't follow from the mean Born charges, since their principal values run from 3.54 to 5.16 for Mo and from −4.03 to −0.62 for O.", "The remaining notes are on the crystal's structure and ground state.", "The crystal lies 8 meV per atom above another structure of this formula, one built by analogy with a form of Sm₂Mo₃O₁₂, in space group C2/c."]}, "run_times": {"this_property": ["r²SCAN DFPT Γ-point phonons, permittivity and Born charges with their ground state (34 atoms, 3×3×3 k-mesh, further k-points of its own for the field's response): 1.7 min on 16 vCPUs (AMD EPYC)."]}}